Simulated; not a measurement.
{"step": "Rh(C2H4)2(acac)* → Rh(C2H4)2* + acac*", "covered_by": "Al*, 18 in the cell, or 11.4 a nm²", "abbreviations": {"acac": "acetylacetonate, C5H7O2"}, "face": "Rh(111)", "about": "Part of a network of reactions for the thermal atomic layer deposition of Rh on itself. The slab was cut from the crystal at rev-vdW-DF2's lattice (a = 3.811 Å), and is 6.6 Å thick, with its lowest 50% of atoms held. In rev-vdW-DF2's tests of this slab with Cl, CO and an adatom, a finer k-mesh than the energies' moved an energy of adsorption by up to 0.01 eV (0.6%), a wider cell (where the site was the same) by 0.04 eV (2.1%), and more held layers by 0.06 eV (3.0%), where the percentages are of those energies' mean size. The clean slab has no moment in rev-vdW-DF2, but r²SCAN+rVV10 has a magnetic state that is 3 meV an atom lower, which isn't used.", "method": "Plane-wave PAW DFT in our DFT code. rev-vdW-DF2 made the structures and vibrations, from starts that learned potentials proposed, and r²SCAN+rVV10, optB88-vdW and RPBE are single points on those structures. optB88-vdW is close kin to rev-vdW-DF2, so their agreement shows little. RPBE has no dispersion, so it binds large fragments too weakly, to the slab and to each other. A star marks what is adsorbed. Energies are electronic, with no zero-point energy unless they say so. PET-MAD ran with D3 dispersion. The slab is Rh100, with its lowest 50 atoms held, in a cell of 1.57 nm² by 27.5 Å, with a dipole correction. Its k-mesh is 2×2 shifted for structures and 3×3 for energies, which are extrapolated from a Gaussian smearing of 0.2 eV. Each energy had a search for lower electronic states. rev-vdW-DF2's also tested for a magnet, and the other methods have spin only where it found one. In a bond or a structure the slab's atoms are marked (s) and the layer's (l), and z is from the slab's highest atom under the layer alone. Atoms count as bonded within 1.22 times the sum of their covalent radii plus 0.1 Å, and hollows of different stacking aren't told apart. Wavenumbers are with the slab held still, so by the reduced mass the stretch of a bond to one of its atoms is too low, by up to about half where that atom is much the lighter. The layer is held still too, so the stretch of a heavy atom's bond to one of its light atoms can be several times too low. The layer serves as the surface. Its atoms stay near their places in the lowest arrangement found in which all touch the slab, and none of the slab's moves by over about 1.8 Å. Each energy is taken against that layer alone. Whatever the equation names is added to the whole layer. Whether such a layer would form, or last at a process's temperature, isn't tested here. Each reactant and product is at its lowest found, in a cell of its own with the whole layer.", "the_layer_alone_in_rev-vdW-DF2": {"copies_by_their_bonds": {"Al to 3 Rh": 18}, "contacts_of_bonding_length_between_copies": {"Al–Al": 33}}, "search": "The learned potential PET-MAD began 32 scans, and refined the lowest. DFT tried 2 of its lowest paths, and a lower one may exist. Moves between sites are taken to be faster than the step.", "known_errors": ["Against 15 barriers of small molecules on Ru, Rh, Ir and NiAl, derived from measurements (three are those of functionals that match molecular beams, one of them RPBE), the mean absolute error was 0.41 eV (46% of the mean size) in rev-vdW-DF2, 0.50 (55%) in r²SCAN+rVV10, 0.35 (39%) in optB88-vdW and 0.16 (18%) in RPBE. On average rev-vdW-DF2 put the 7 from the gas 0.56 eV (77%) too low, the 5 splittings on the surface 0.29 eV (31%) too low and the 3 recombinations 0.28 eV (22%) too high. In rev-vdW-DF2, 29 differences between them of over 0.2 eV (0.87 on average) were 58% off, and 86% had the right sign. So rev-vdW-DF2 missed our pass mark (0.2 eV and 25%, with differences under 50% off and 85% right in sign). RPBE met it. Trends between faces are barely tested. No measured case had a halogen, a precursor or a large ligand, or was on Mo or a silicide.", "In all 26 whole reactions that were checked against tabulated enthalpies (of metal halides, carbonyls and RuO₄), all four methods put the way from the gaseous precursor to the film too far uphill, by a mean 1.6 to 1.9 eV a molecule (47% to 57% of the mean size). Their spread doesn't show this error, and how it's shared among the steps is unknown.", "That check is of clean faces. Among spectators only two values were checked, water's binding among O on Ru and CO's barrier to burning among O on Rh (with 0.44 of a layer, against the measured 0.5), and the mean absolute error was 0.18 eV (20% of the mean size) in rev-vdW-DF2, 0.33 (37%) in r²SCAN+rVV10, 0.18 (21%) in optB88-vdW and 0.27 (30%) in RPBE. These are too few for a pass.", "A lower arrangement may exist. A fragment that is no step's reactant has seldom had such a start.", "Of 161 random states and tops on covered faces, a search twice as long from another seed found one lower by over 0.1 eV for 29 (18%), by 1.12 eV at most, and only a higher one for 25. It found one for 1 of the 2 that had none.", "In 14 random cases with no spin in the narrower cells, VASP's r²SCAN+rVV10 gave the saddles' heights over their two ends within 0.008 eV of this program's on average (1.0% of their mean size), and 0.04 eV at worst."], "outcome": "The top is a saddle that was converged on DFT's forces, with a negative curvature along its mode. DFT relaxations from its two sides gave the structures before and after it. Those could stop at 0.05 eV/Å, so either may be a shelf and no true minimum.", "top_above_the_reactants_eV": {"covered": {"rev-vdW-DF2": 0.53, "r²SCAN+rVV10": 0.66, "optB88-vdW": 0.41, "RPBE": 0.41, "range": "0.25 eV, 50% of their mean size (0.25 eV without RPBE)"}}, "top_above_the_free_molecule_eV": {"covered": {"rev-vdW-DF2": -4.17, "r²SCAN+rVV10": -4.62, "optB88-vdW": -4.41, "RPBE": -1.9, "range": "2.72 eV, 72% of their mean size (0.45 eV without RPBE)", "signs": "agree"}, "clean": {"rev-vdW-DF2": -2.02, "r²SCAN+rVV10": -2.56, "optB88-vdW": -2.03, "RPBE": 0.85}}, "rise_of_the_top_from_the_clean_face_eV": {"rev-vdW-DF2": -2.16, "r²SCAN+rVV10": -2.06, "optB88-vdW": -2.38, "RPBE": -2.75, "range": "0.69 eV, 30% of their mean size (0.32 eV without RPBE)", "signs": "agree"}, "rates": {"about": "By transition-state theory, at kT/h over the highest in free energy of the top and the two sides, with no tunnelling, diffusion or count of equivalent paths. Where two fragments meet, a constant is per site, and is to be multiplied by both coverages. The adsorbate's atoms vibrate harmonically on a rigid slab, with imaginary modes and those under 50 cm⁻¹ raised to that, which understates the entropy of what is loosely bound. They leave out the layer's own vibrations and the entropy of its arrangements. The products apart have no energy here, so no rise to them is counted.", "°C": [200, 300, 400], "forward": {"rev-vdW-DF2_zero_point_change_to_the_top_eV": -0.03, "rev-vdW-DF2_prefactor_over_the_top_at_300_°C_per_s": "3.4e+13", "log10_rate_constant_per_s": {"rev-vdW-DF2": [8.1, 9.1, 9.8], "r²SCAN+rVV10": [6.7, 8.0, 8.9], "optB88-vdW": [9.4, 10.2, 10.7], "RPBE": [9.4, 10.2, 10.7], "range": [2.7, 2.2, 1.8], "range_without_RPBE": [2.7, 2.2, 1.8]}}, "from_the_gas": {"about": "Of an ideal gas that is trapped at every collision, and then either leaves or takes this step, on 15 sites a nm².", "collisions_per_site_and_s_at_10_Pa": [5000.0, 4600.0, 4200.0], "log10_chance_per_collision": {"rev-vdW-DF2": [0.0, 0.0, 0.0], "r²SCAN+rVV10": [0.0, 0.0, 0.0], "optB88-vdW": [0.0, 0.0, 0.0], "RPBE": [0.0, 0.0, 0.0], "range": [0.0, 0.0, 0.0], "range_without_RPBE": [0.0, 0.0, 0.0]}}}, "in_rev-vdW-DF2": {"apart": {"Rh(C2H4)2(acac)*": "Rh to 3 Al; C to 1 Al (×3); O to 2 Al (×2)"}, "along_the_path": {"before": {"eV_against_the_top_on_the_structures_mesh": -0.51, "parting_Rh1–C20_Å": 2.21, "bonded": "Rh to 3 Al; C to 1 Al (×3); O to 2 Al (×2)"}, "top": {"eV_against_the_top_on_the_structures_mesh": 0.0, "parting_Rh1–C20_Å": 2.69, "bonded": "Rh to 3 Al; C to 1 Al (×2); O to 2 Al (×2)"}, "after": {"eV_against_the_top_on_the_structures_mesh": -0.33, "parting_Rh1–C20_Å": 4.03, "bonded": "Rh to 4 Al; C to 1 Al (×2); O to 2 Al (×2)"}}, "at_the_top": {"bonds_to_the_slab_Å": {"Rh1–Al(l)": [2.35, 2.45, 2.45], "C5–Al(l)": [1.99], "C18–Al(l)": [2.09], "O19–Al(l)": [1.83, 1.97], "O27–Al(l)": [1.83, 2.0]}, "own_bonds_Å": {"Rh1–C2": 2.23, "C2–C5": 1.51, "Rh1–C8": 2.22, "Rh1–C11": 2.27, "C8–C11": 1.4, "C14–C18": 1.53, "C18–O19": 1.51, "C18–C20": 1.51, "C20–C22": 1.37, "C22–C23": 1.49, "C22–O27": 1.39}, "bader_charge_e": -4.94, "bader_charges_e": {"Rh1": -1.31, "C2": -0.16, "C5": -0.66, "C8": -0.1, "C11": -0.13, "C14": 0.01, "C18": -0.19, "O19": -1.41, "C20": -0.04, "C22": 0.43, "C23": 0.04, "O27": -1.49}, "work_function_eV": {"the_layer_alone": 4.57, "with_it": 4.07}, "wavenumbers_cm-1": "86i 62 80 95 103 119 130 146 152 173 178 186 190 213 235 246 255 267 292 302 319 355 384 396 473 473 479 522 531 580 592 598 620 717 800 836 868 874 883 890 913 926 956 980 987 1000 1021 1054 1071 1112 1154 1183 1196 1213 1286 1351 1359 1372 1395 1411 1414 1418 1426 1432 1488 1553 2861 2891 2894 2915 2925 2947 2965 2988 2997 3002 3012 3017 3046 3090 3113", "structure_Å": "Rh1 0.00 0.00 3.76; C2 -1.91 -0.93 4.40; H3 -2.63 -0.10 4.49; H4 -1.54 -1.15 5.42; C5 -2.58 -2.14 3.78; H6 -1.95 -3.05 3.84; H7 -3.54 -2.40 4.26; C8 -0.14 1.22 5.60; H9 0.06 0.53 6.43; H10 -1.12 1.70 5.62; C11 0.91 1.76 4.86; H12 0.76 2.70 4.33; H13 1.95 1.54 5.12; C14 4.60 -1.20 4.63; H15 4.47 -0.47 5.45; H16 4.70 -2.20 5.06; H17 5.54 -0.96 4.11; C18 3.39 -1.15 3.68; O19 3.33 0.27 3.16; C20 2.16 -1.40 4.53; H21 2.23 -0.97 5.54; C22 1.21 -2.37 4.40; C23 0.49 -2.99 5.55; H24 0.92 -3.99 5.74; H25 0.61 -2.39 6.46; H26 -0.58 -3.13 5.35; O27 0.98 -3.01 3.19; Al(l) 0.13 -1.67 1.97; Al(l) 1.71 0.64 2.11; Al(l) -1.20 0.93 1.96; Al(l) -2.92 -1.88 1.84; Al(l) 3.79 -2.13 1.88; Al(l) 4.49 0.77 1.84; Al(l) 1.61 -4.07 1.84"}}, "notes": ["The two faces' tops are bound in unlike ways, so their difference includes a change of path."], "doubts": ["Some of these results are doubtful; see the notes after them."], "notes_on_the_results": {"doubts": ["Rh(C2H4)2(acac)* moves an atom of the slab or the layer by 1.31 Å, so it doesn't simply lie on the face as that was cut.", "On PET-MAD 12 of 112 starts of Rh(C2H4)2(acac)* broke up, so it may split as it lands. Its state is only the lowest that stayed whole.", "The top moves an atom of the slab or the layer by 1.35 Å, so it doesn't simply lie on the face as that was cut."]}, "run_times": ["a search for a fragment's layers with the learned potential PET-MAD (131 atoms): 1,475 s on 16 vCPUs (Intel Xeon).", "anneals by molecular dynamics, and relaxations with a learned potential, and not DFT (118 atoms): 59 s on one shared H100.", "relaxations with a learned potential, and not DFT (118 atoms): 1 s on one shared H100.", "rev-vdW-DF2 relaxation of a slab in our DFT code, 5 runs (118 atoms): 87 to 187 s each on 16 vCPUs (AMD EPYC, Intel Xeon).", "rev-vdW-DF2 single point on a slab in our DFT code, with a search for lower electronic states, 3 runs (118 atoms): 148 to 2,865 s each on 16 vCPUs (Intel Xeon).", "a search for a fragment's poses with the learned potential PET-MAD (145 atoms): 4,456 s on 16 vCPUs (Intel Xeon).", "a search for a step's saddles with the learned potential PET-MAD, 2 runs (145 atoms): 3,414 to 5,078 s each on 16 vCPUs (Intel Xeon).", "rev-vdW-DF2 search for a saddle and its ends in our DFT code, with the learned potential PET-MAD choosing the steps (145 atoms): 2,178 s on 16 vCPUs (AMD EPYC).", "r²SCAN+rVV10 single point on a slab in our DFT code, with a search for lower electronic states, 2 runs (118 to 145 atoms): 418 to 591 s each on 16 vCPUs (AMD EPYC, Intel Xeon).", "optB88-vdW single point on a slab in our DFT code, with a search for lower electronic states, 2 runs (118 to 145 atoms): 115 to 140 s each on 16 vCPUs (AMD EPYC).", "RPBE single point on a slab in our DFT code, with a search for lower electronic states, 2 runs (118 to 145 atoms): 110 to 132 s each on 16 vCPUs (AMD EPYC, Intel Xeon).", "a run of our DFT code that needed more memory (145 atoms): 606 s on 16 vCPUs (Intel Xeon).", "rev-vdW-DF2 single point on a slab in our DFT code, with a search for lower electronic states (145 atoms): 548 s on 32 vCPUs (AMD EPYC).", "rev-vdW-DF2 force constants of an adsorbate by finite differences in our DFT code, 5 runs (145 atoms): 1,830 to 4,890 s each on 16 vCPUs (Intel Xeon)."]}